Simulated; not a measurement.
{"material": "amorphous SiO₂/largely crystalline HfO₂ with an oxide layer of Sc, at 10.9×10¹⁴ cations/cm²", "family": "thinner and thicker dipole layers between amorphous silica and largely crystalline hafnia", "design": {"dopant": "Sc", "codopant": null, "share": 50, "cations": 12}, "added_cations_1e14_per_cm2": {"Sc": 10.88}, "method": "Learned potentials made this structure. NEP89 quenched the two films, and PET-MAD relaxed them, and then, with every mass set to 25 u, melted the middle of the stack at 5000 K, held it at 3200 K for 4.5 ps, cooled it to 1400 K in 9 ps and then to 100 K, and relaxed it. r²SCAN at 500 eV (PAW, Γ point, dipole correction) then relaxed it for up to 12 steps, towards 0.12 eV/Å. Atoms tagged 0 stayed where the potentials put them, and those tagged 2 moved as one body. The undoped stacks' and crystalline oxides' values were calculated beforehand in the DFT code, with the same PAW files. A threshold shift is the vacuum step of a blank, which is the same stack with a layer of HfO₂, less this stack's. The blank's layer has as many cations as this one. What HSE06 adds to the blank is taken from a blank with eight. No cell was tested for whether bonds still join the silica to the hafnia.", "check_against_measurements": "At this dose the method failed its check. With La, Al and Y, mean shifts from the blank were 0.37 V off, where predicting no shift gives 0.29, though the three came out in the measured order. From the stack with no layer, which wasn't the check's zero, they were 0.20 V off. The measured values were interpolated or scaled from other doses, and the other elements and quantities are unchecked at this one. Measured with Sc alone, in other stacks: −0.05 V for a whole film of its oxide, with fixed charge taken out (Adachi et al., ECS Transactions 11(4), 157, 2007).", "limits": "There is no silicon channel, gate metal or fixed charge, and the layer was put at the interface by hand. The potentials have no explicit long-range electrostatics. PET-MAD's energies favour large dipoles more than r²SCAN's do, so it probably exaggerates differences between layers. The slab's free faces can set its gap. The melt's height is fixed by an assumed volume for each oxide, which the added thickness mostly repeats.", "note": "This is one small glass. Its step scatters from glass to glass by 0.6 to 1.2 V, depending on the layer, so only the mean of many is a prediction. A state's shares are as the DFT code divides it among the atoms, and another division would give other shares.", "zero_of_the_shifts": "The blank only adds HfO₂ to HfO₂, which should shift nothing, yet its vacuum step lies 0.41 ± 0.05 V from that of the stack with no layer, for an unknown cause. So the zero of these shifts is unsure by about that much, and those from the blank were mostly more negative than the measured ones. This layer's mean shift is negative from the blank and positive from the stack with no layer, so the calculation doesn't show which way it moves a threshold.", "threshold_shift_of_all_cells_V": {"mean": -0.152, "standard_error": 0.078, "cells": 127, "mean_from_the_stack_with_no_layer": 0.263}, "r2SCAN": {"vacuum_step_hafnia_less_silica_eV": -1.178, "slab_gap_eV": 4.356, "highest_filled_state_shares": {"O": 0.95, "Si": 0.0, "Hf": 0.05, "Sc": 0.0}, "lowest_empty_state_shares": {"O": 0.27, "Si": 0.01, "Hf": 0.07, "Sc": 0.64}, "threshold_shift_V": -0.43, "largest_force_left_eV_per_angstrom": 0.099, "dopants": {"Sc": {"effective_coordination_number": 5.04, "oxygen_bond_angstrom": 2.085, "share_of_its_oxygens_on_Si": 0.44, "share_of_its_oxygens_on_Hf": 0.54}}, "Si_O_Si_bridges": 40, "oxygens_on_one_Si": 16, "O_O_bonds": 0}, "structure_from_the_learned_potentials": {"cell_angstrom": [10.5, 10.5, 29.0], "elements": "O Si O O O O Si O O O Si O O O Si O O Si O Si O Si O O O Si O Si Si O Si Si O O O O Si O O O O O Si O O O O O Si Si Si Si O O O O O O O O Si O O Si Si Si O O Si O Si O Hf O O O Hf Hf Hf O O O Hf Hf O O O Hf Hf O O Hf O O O O Hf O O Hf Hf Hf O O O O O O Hf O Hf O O O O O Hf O Hf Hf O Hf O Hf O O O O O O Hf O Hf O O O O O Hf Hf O O O O O O Sc Sc O Sc Sc Sc O O Sc Sc Sc O O O O O Sc O Sc O Sc Sc O O O O O O", "tags": "101011110110010110111010100010111101110000100001001010100100000101101100222222211122122112121111122112221122211121212121212121212211221212111211111111111111111111111111111111", "positions_angstrom": [[6.089, 1.635, 13.136], [9.276, 6.598, 8.725], [5.106, 9.454, 10.989], [2.996, 5.014, 5.008], [9.681, 0.778, 14.773], [7.323, 0.237, 11.002], [9.081, 4.21, 16.8], [0.811, 1.323, 12.864], [1.563, 6.036, 6.739], [8.581, 6.186, 10.124], [1.237, 0.434, 11.562], [9.256, 2.443, 7.293], [2.486, 1.594, 8.733], [6.223, 9.469, 13.252], [8.118, 1.306, 7.182], [7.045, 2.806, 10.933], [4.402, 4.447, 11.952], [5.619, 5.34, 8.279], [2.147, 5.562, 15.636], [4.144, 10.492, 10.165], [4.297, 2.381, 16.903], [3.418, 9.474, 7.262], [4.224, 4.272, 15.039], [8.483, 7.932, 8.207], [6.891, 3.864, 13.594], [4.455, 5.193, 5.711], [5.246, 6.572, 5.349], [1.819, 4.564, 6.076], [10.057, 1.998, 13.711], [4.248, 5.209, 7.369], [3.252, 5.374, 14.405], [1.435, 2.531, 9.599], [3.348, 2.375, 13.02], [0.596, 1.326, 10.325], [0.328, 7.123, 8.672], [6.358, 6.198, 11.98], [6.615, 9.453, 11.698], [2.158, 3.424, 10.781], [0.644, 3.569, 8.58], [4.739, 2.2, 7.425], [10.146, 8.079, 6.298], [4.772, 8.794, 6.687], [7.901, 6.671, 11.511], [6.522, 4.073, 7.76], [7.016, 1.912, 6.148], [3.622, 9.763, 8.865], [6.17, 6.789, 7.807], [5.099, 1.297, 10.014], [5.922, 2.996, 6.669], [5.887, 7.631, 6.434], [6.735, 1.446, 10.09], [8.675, 8.676, 6.781], [4.469, 0.732, 14.966], [8.685, 10.321, 6.83], [2.93, 0.415, 11.206], [0.257, 4.085, 5.973], [2.465, 3.141, 6.597], [8.77, 6.069, 12.717], [2.119, 8.528, 7.115], [7.323, 1.287, 8.596], [10.026, 3.853, 7.426], [3.101, 0.407, 6.529], [5.366, 3.873, 5.409], [4.877, 5.848, 11.291], [0.922, 7.451, 7.178], [7.232, 2.643, 12.575], [5.314, 5.392, 9.809], [9.201, 5.213, 7.826], [2.993, 3.665, 12.175], [3.732, 6.943, 11.419], [3.167, 1.871, 7.277], [7.318, 8.254, 5.944], [9.976, 2.221, 22.462], [8.621, 9.224, 23.923], [3.37, 5.72, 23.932], [8.621, 5.72, 23.924], [9.989, 5.719, 22.455], [7.319, 3.968, 23.561], [9.989, 9.222, 22.454], [7.13, 5.721, 20.179], [4.429, 0.223, 18.288], [9.738, 9.217, 20.248], [2.074, 7.47, 23.562], [7.326, 7.471, 23.554], [4.396, 5.691, 20.41], [8.562, 0.484, 21.972], [6.171, 2.222, 23.99], [0.335, 5.742, 18.642], [8.279, 7.381, 19.896], [3.313, 3.963, 21.981], [3.752, 6.895, 14.252], [2.066, 0.472, 23.569], [9.26, 7.03, 14.977], [4.453, 9.243, 20.377], [3.838, 4.6, 18.223], [7.171, 9.15, 20.178], [5.707, 9.096, 18.785], [0.918, 2.221, 23.992], [5.842, 3.968, 22.177], [5.808, 1.976, 18.243], [0.581, 1.983, 18.258], [4.736, 5.721, 22.46], [0.593, 3.968, 22.179], [6.181, 5.726, 23.982], [6.795, 1.982, 16.342], [7.076, 1.983, 19.989], [3.325, 7.473, 21.978], [5.84, 0.475, 22.178], [4.724, 2.222, 22.469], [1.669, 7.31, 18.008], [3.083, 0.446, 19.874], [4.377, 2.227, 20.108], [6.182, 9.219, 23.984], [9.692, 0.317, 18.175], [5.851, 7.472, 22.166], [3.657, 8.975, 16.162], [7.319, 0.473, 23.561], [6.447, 3.879, 18.503], [4.736, 9.222, 22.462], [0.466, 9.116, 18.52], [3.362, 2.224, 23.95], [3.047, 7.374, 19.884], [8.563, 3.962, 21.973], [7.961, 3.835, 19.947], [0.929, 5.724, 23.986], [9.562, 7.479, 18.233], [3.37, 9.224, 23.934], [9.766, 5.897, 20.363], [0.592, 0.475, 22.179], [3.311, 0.484, 21.983], [2.937, 3.952, 19.885], [1.866, 2.104, 19.921], [2.068, 3.968, 23.568], [8.613, 2.222, 23.941], [0.723, 9.058, 16.332], [0.603, 7.471, 22.169], [9.611, 2.234, 20.098], [8.576, 7.473, 21.968], [8.374, 0.411, 19.838], [2.187, 7.713, 15.97], [4.418, 7.497, 18.447], [0.928, 9.218, 23.985], [1.916, 9.075, 19.987], [10.345, 3.52, 14.224], [0.958, 9.376, 11.814], [1.848, 5.737, 20.076], [5.566, 5.708, 18.761], [5.469, 2.557, 14.97], [3.467, 9.322, 13.398], [3.23, 0.623, 16.532], [5.006, 8.567, 14.591], [7.371, 5.711, 14.176], [8.39, 9.315, 15.975], [8.752, 2.122, 12.737], [9.981, 9.005, 14.759], [8.001, 7.45, 16.466], [0.129, 5.532, 14.478], [6.422, 7.199, 15.189], [1.137, 7.568, 14.158], [9.424, 2.623, 16.946], [1.742, 2.093, 16.55], [7.025, 0.196, 18.169], [8.416, 0.794, 16.438], [10.383, 5.163, 16.505], [2.834, 3.778, 16.705], [6.906, 7.446, 18.231], [4.319, 0.614, 13.012], [2.4, 8.034, 12.513], [2.258, 4.835, 13.179], [9.028, 4.594, 18.407], [1.778, 0.243, 18.214], [7.681, 8.274, 11.382], [7.865, 4.889, 16.0], [1.334, 3.952, 18.358]]}, "structure_after_r2SCAN": {"cell_angstrom": [10.5, 10.5, 29.0], "elements": "O Si O O O O Si O O O Si O O O Si O O Si O Si O Si O O O Si O Si Si O Si Si O O O O Si O O O O O Si O O O O O Si Si Si Si O O O O O O O O Si O O Si Si Si O O Si O Si O Hf O O O Hf Hf Hf O O O Hf Hf O O O Hf Hf O O Hf O O O O Hf O O Hf Hf Hf O O O O O O Hf O Hf O O O O O Hf O Hf Hf O Hf O Hf O O O O O O Hf O Hf O O O O O Hf Hf O O O O O O Sc Sc O Sc Sc Sc O O Sc Sc Sc O O O O O Sc O Sc O Sc Sc O O O O O O", "tags": "101011110110010110111010100010111101110000100001001010100100000101101100222222211122122112121111122112221122211121212121212121212211221212111211111111111111111111111111111111", "positions_angstrom": [[6.104, 1.525, 13.138], [9.276, 6.598, 8.725], [5.113, 9.366, 10.973], [2.996, 5.014, 5.008], [9.754, 0.615, 14.779], [7.338, 0.126, 10.968], [9.138, 4.059, 16.806], [0.835, 1.216, 12.84], [1.563, 6.036, 6.739], [8.592, 6.148, 10.113], [1.261, 0.348, 11.529], [9.256, 2.443, 7.293], [2.486, 1.594, 8.733], [6.219, 9.381, 13.241], [8.118, 1.306, 7.182], [7.098, 2.714, 10.97], [4.43, 4.318, 11.915], [5.619, 5.34, 8.279], [2.194, 5.417, 15.656], [4.168, 10.436, 10.179], [4.378, 2.244, 16.914], [3.418, 9.474, 7.262], [4.276, 4.141, 15.044], [8.483, 7.932, 8.207], [6.924, 3.739, 13.638], [4.455, 5.193, 5.711], [5.246, 6.572, 5.349], [1.819, 4.564, 6.076], [10.098, 1.854, 13.726], [4.248, 5.209, 7.369], [3.303, 5.251, 14.429], [1.422, 2.503, 9.602], [3.359, 2.275, 13.03], [0.609, 1.262, 10.306], [0.328, 7.123, 8.672], [6.376, 6.076, 11.996], [6.616, 9.361, 11.691], [2.14, 3.369, 10.805], [0.644, 3.569, 8.58], [4.739, 2.2, 7.425], [10.146, 8.079, 6.298], [4.772, 8.794, 6.687], [7.909, 6.572, 11.519], [6.522, 4.073, 7.76], [7.016, 1.912, 6.148], [3.622, 9.763, 8.865], [6.17, 6.789, 7.807], [5.125, 1.235, 10.041], [5.922, 2.996, 6.669], [5.887, 7.631, 6.434], [6.761, 1.378, 10.106], [8.675, 8.676, 6.781], [4.537, 0.586, 14.986], [8.685, 10.321, 6.83], [2.95, 0.356, 11.206], [0.257, 4.085, 5.973], [2.465, 3.141, 6.597], [8.79, 5.946, 12.7], [2.119, 8.528, 7.115], [7.323, 1.287, 8.596], [10.026, 3.853, 7.426], [3.101, 0.407, 6.529], [5.366, 3.873, 5.409], [4.893, 5.746, 11.31], [0.922, 7.451, 7.178], [7.261, 2.529, 12.608], [5.322, 5.376, 9.806], [9.201, 5.213, 7.826], [3.015, 3.564, 12.184], [3.751, 6.837, 11.469], [3.167, 1.871, 7.277], [7.318, 8.254, 5.944], [10.006, 2.04, 22.484], [8.651, 9.044, 23.945], [3.4, 5.54, 23.954], [8.65, 5.54, 23.946], [10.018, 5.539, 22.477], [7.349, 3.788, 23.584], [10.018, 9.041, 22.476], [7.173, 5.555, 20.207], [4.505, 0.068, 18.314], [9.785, 9.047, 20.266], [2.104, 7.29, 23.584], [7.355, 7.291, 23.576], [4.433, 5.51, 20.429], [8.592, 0.304, 21.994], [6.201, 2.042, 24.012], [0.392, 5.57, 18.662], [8.333, 7.207, 19.916], [3.342, 3.783, 22.003], [3.794, 6.774, 14.299], [2.096, 0.292, 23.592], [9.296, 6.88, 14.967], [4.503, 9.076, 20.396], [3.894, 4.445, 18.242], [7.22, 8.978, 20.213], [5.769, 8.933, 18.82], [0.948, 2.04, 24.014], [5.871, 3.788, 22.2], [5.88, 1.814, 18.266], [0.656, 1.816, 18.264], [4.766, 5.541, 22.482], [0.622, 3.788, 22.201], [6.21, 5.546, 24.004], [6.871, 1.816, 16.368], [7.135, 1.819, 20.013], [3.354, 7.292, 22.0], [5.87, 0.294, 22.2], [4.754, 2.042, 22.491], [1.743, 7.139, 18.039], [3.14, 0.274, 19.893], [4.428, 2.061, 20.135], [6.211, 9.039, 24.006], [9.765, 0.159, 18.198], [5.881, 7.292, 22.188], [3.705, 8.832, 16.191], [7.349, 0.293, 23.583], [6.513, 3.716, 18.525], [4.765, 9.042, 22.484], [0.524, 8.954, 18.547], [3.392, 2.043, 23.972], [3.096, 7.194, 19.902], [8.593, 3.781, 21.995], [8.027, 3.675, 19.965], [0.959, 5.544, 24.008], [9.63, 7.31, 18.257], [3.4, 9.043, 23.956], [9.798, 5.698, 20.379], [0.622, 0.295, 22.201], [3.341, 0.304, 22.005], [2.992, 3.786, 19.902], [1.922, 1.935, 19.928], [2.097, 3.788, 23.59], [8.642, 2.042, 23.963], [0.781, 8.895, 16.37], [0.633, 7.291, 22.191], [9.663, 2.068, 20.124], [8.606, 7.293, 21.99], [8.431, 0.249, 19.858], [2.246, 7.561, 16.013], [4.485, 7.332, 18.481], [0.958, 9.038, 24.007], [1.966, 8.9, 20.015], [10.392, 3.374, 14.247], [1.002, 9.286, 11.77], [1.884, 5.565, 20.1], [5.635, 5.543, 18.79], [5.542, 2.42, 15.01], [3.488, 9.208, 13.412], [3.313, 0.468, 16.565], [5.04, 8.455, 14.6], [7.42, 5.596, 14.195], [8.48, 9.154, 16.026], [8.767, 1.979, 12.789], [10.045, 8.842, 14.789], [8.064, 7.292, 16.495], [0.189, 5.385, 14.502], [6.479, 7.096, 15.203], [1.179, 7.449, 14.189], [9.504, 2.475, 16.95], [1.825, 1.926, 16.569], [7.099, 0.03, 18.197], [8.494, 0.638, 16.464], [10.437, 5.023, 16.519], [2.896, 3.632, 16.716], [6.972, 7.279, 18.256], [4.324, 0.51, 13.039], [2.407, 7.935, 12.527], [2.307, 4.74, 13.196], [9.079, 4.434, 18.412], [1.853, 0.069, 18.236], [7.677, 8.172, 11.408], [7.924, 4.749, 16.012], [1.399, 3.786, 18.364]]}, "run_times": ["melt and quench of 2 cells with the learned potential PET-MAD, 64 runs (174 atoms): 2,165 to 7,647 s each on 4 vCPUs (AMD EPYC, Intel Xeon).", "r²SCAN relaxation, 128 runs (174 atoms): 92 to 1,336 s each on 16 vCPUs (AMD EPYC, Intel Xeon).", "HSE06 single point, 4 runs (174 atoms): 486 to 856 s each on 16 vCPUs (AMD EPYC, Intel Xeon)."]}